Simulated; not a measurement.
{"formula": "IrP3", "space_group": "Im-3", "property": "point defect", "of": {"defect": "interstitial H"}, "method": {"name": "r²SCAN supercell at one k-point, searched from several starting structures in PBEsol, corrected for its size, and set against HSE06's band edges", "program": "VASP 6.6.1, with our DFT code for the band edges and the permittivity, and pydefect 0.10.1 for the correction", "known_error": "Hydrogen's levels were 0.07 eV from measured ones on average in eight semiconductors; formation energies were 0.5 eV off for Schottky and Frenkel pairs, nearly all in halides, and a like calculation of neutral oxygen vacancies was 0.8 eV off."}, "notes": ["Charges from +1 to −1 were calculated, in a supercell of 64 atoms whose images lie 11.4 Å apart. There, at one mean-value k-point, away from Γ, VASP relaxed ten defect structures with PBEsol, and then, with r²SCAN, the best at each charge that the defect held. A relaxation stops, often at its first step in the second functional, once it is predicted to gain under 4 meV more in the first or 8 meV in the second, and that gain is counted. One that runs out of steps may have up to 50 meV left. The size correction (after Kumagai and Oba) uses a static permittivity of 15.9.", "This method can miss carriers that trap themselves on low-spin Co in its oxides, so it may miss one on Ir here, and a shallow level may in truth be deep.", "H₂ is taken as no richer than at 1000 K and 1 bar, and all else is at 0 K.", "Only the nearest neighbours are listed, so longer bonds may be left out."], "caution": "The crystal's structure or ground state is in some doubt; see the notes after the results.", "values": {"host_band_gap_eV": 0.72, "stable_charges": [0, -1], "transition_levels": [{"charges": "0/-1", "above_valence_band_eV": 0.01, "below_conduction_band_eV": 0.71, "kind": "shallow acceptor"}], "formation_energy_with_fermi_level_at_valence_band_top_eV": {"+1": 2.29, "0": 1.55, "-1": 1.56}, "formation_energy_with_fermi_level_in_mid_gap_eV": 1.2, "growth_for_these_energies": {"favours_the_defect": "most", "chemical_potentials_from_elements_at_0_K_eV": {"H": -0.71}, "in_equilibrium_with": ["H₂ gas at 1000 K and 1 bar"]}}, "structure": {"cell": {"a": 8.043}, "sites": [["Ir", "8c", 0.25, 0.25, 0.25], ["P", "24g", 0, 0.1392, 0.3542]], "relaxed_in": "r²SCAN", "starting_structure": "a calculated one from the Materials Project"}, "ground_state": {"method": "r²SCAN", "program": "our DFT code", "energy_above_hull_meV_per_atom": 0, "magnetic_order": "none"}, "notes_on_the_results": {"notes": ["Aligned by the mean electrostatic potential, HSE06's valence-band top lies 0.25 eV below r²SCAN's, and its conduction-band bottom 0.16 eV above r²SCAN's, whose gap is 0.31 eV with the supercell's settings. These values leave out spin–orbit coupling, which widens the ground state's gap by 0.06 eV. Unless it is said below, a deep level stays put while those edges move, so its depth changes by that edge's shift.", "The level (0/−1) is shallow: no deeper state of its hole was found by a search that began in PBEsol, and a hydrogen-like model with a calculated band mass of 0.16 free-electron masses binds it by under 0.01 eV. No positive state was found to be stable in the gap (though the crossing (+1/−1) lies only 0.36 eV inside the valence band).", "At a charge of −1, it has 1 P at 1.45 Å.", "At a charge of +1 it or the atoms near it can rearrange, but the best such structure that was found misses being stable by 0.74 eV where it comes nearest: it has 1 Ir at 1.57 Å.", "The remaining notes are on the crystal's structure and ground state.", "In r²SCAN, a gap as narrow as this crystal's is often half the real one, or less."]}, "run_times": {"this_property": ["Our DFT code, r²SCAN single point (16 atoms, 32 k-points): 8 s on 4 vCPUs (AMD EPYC).", "Our DFT code, HSE06 single point with band energies (16 atoms, 4×4×4 k-mesh, bands at 2 k-points): 63 s on 16 vCPUs (AMD EPYC).", "Our DFT code, r²SCAN single point with band energies (16 atoms, 5×5×5 k-mesh, bands at 4 k-points): 10 s on 4 vCPUs (AMD EPYC).", "Our DFT code, r²SCAN DFPT Γ-point phonons, permittivity and Born charges with their ground state (16 atoms, 6×6×6 k-mesh, further k-points of its own for the field's response): 79 s on 16 vCPUs (AMD EPYC).", "pydefect, finite-size charge corrections, 10 runs: 2 to 3 s each on 4 vCPUs, summing to 27 s.", "Its runs, timed or not, include those on the perfect crystal, and any on an element, but not those behind its hull of competing phases."]}}